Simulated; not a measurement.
{"material": "amorphous SiO₂/largely crystalline HfO₂ with an oxide layer of 50% Ge and 50% Ra", "family": "dipole layers between amorphous silica and largely crystalline hafnia", "design": {"dopant": "Ra", "codopant": "Ge", "share": 50}, "added_cations_1e14_per_cm2": {"Ge": 3.63, "Ra": 3.63}, "method": "Learned potentials made this structure. NEP89 quenched the two films, and PET-MAD relaxed them, and then, with every mass set to 25 u, melted the middle of the stack at 5000 K, held it at 3200 K for 4.5 ps, cooled it to 1400 K in 9 ps and then to 100 K, and relaxed it. r²SCAN at 500 eV (PAW, Γ point, dipole correction) then relaxed it for up to 12 steps, towards 0.12 eV/Å. Atoms tagged 0 stayed where the potentials put them, and those tagged 2 moved as one body. The undoped stacks' and crystalline oxides' values were calculated beforehand in the DFT code, with the same PAW files. A threshold shift is the vacuum step of a blank, which is the same stack with a layer of HfO₂, less this stack's.", "check_against_measurements": "This method missed its check: for six elements, differences between mean shifts were 0.32 V off, where 0.25 was allowed and predicting no change gives 0.44. That supports a large change's direction, and not its size. The other quantities are unchecked. No measured shift was compared for Ge. No measured shift was compared for Ra.", "limits": "There is no silicon channel, gate metal or fixed charge, and the layer was put at the interface by hand. The potentials have no explicit long-range electrostatics. PET-MAD's energies favour large dipoles more than r²SCAN's do, so it probably exaggerates differences between layers. The slab's free faces can set its gap. The melt's height is fixed by an assumed volume for each oxide, which the added thickness mostly repeats.", "note": "This is one small glass. Its step scatters from glass to glass by 0.6 to 1.2 V, depending on the layer, so only the mean of many is a prediction. A state's shares are as the DFT code divides it among the atoms, and another division would give other shares.", "zero_of_the_shifts": "The blank only adds HfO₂ to HfO₂, which should shift nothing, yet its vacuum step lies 0.26 ± 0.05 V from that of the stack with no layer, for an unknown cause. So the zero of these shifts is unsure by about that much, and those from the blank were mostly more negative than the measured ones.", "threshold_shift_of_all_cells_V": {"mean": -0.895, "standard_error": 0.082, "cells": 118, "mean_from_the_stack_with_no_layer": -0.644}, "r2SCAN": {"vacuum_step_hafnia_less_silica_eV": -0.317, "slab_gap_eV": 4.006, "highest_filled_state_shares": {"O": 0.94, "Si": 0.0, "Hf": 0.03, "Ge": 0.0, "Ra": 0.02}, "lowest_empty_state_shares": {"O": 0.63, "Si": 0.16, "Hf": 0.01, "Ge": 0.18, "Ra": 0.03}, "threshold_shift_V": -0.599, "largest_force_left_eV_per_angstrom": 0.098, "dopants": {"Ge": {"effective_coordination_number": 4.03, "oxygen_bond_angstrom": 1.757, "share_of_its_oxygens_on_Si": 0.53, "share_of_its_oxygens_on_Hf": 0.41}, "Ra": {"effective_coordination_number": 6.31, "oxygen_bond_angstrom": 2.834, "share_of_its_oxygens_on_Si": 0.42, "share_of_its_oxygens_on_Hf": 0.62}}, "Si_O_Si_bridges": 41, "oxygens_on_one_Si": 14, "O_O_bonds": 0}, "structure_from_the_learned_potentials": {"cell_angstrom": [10.5, 10.5, 30.0], "elements": "O O O O O O O O O O Si O O Si O Si O Si Si Si O O Si O Si Si O O O O O O O O O Si Si Si Si O O O O Si Si Si Si O O O O O O Si O Si Si Si O Si Si O O O Si O O O O O O O O O Hf O O Hf O O O O Hf Hf O Hf Hf O O O O O O O Hf Hf Hf O O O Hf O O O O Hf O O O O O Hf Hf O O O O Hf O O O Hf Hf O O Hf Hf O O O Hf O Hf O O Hf Hf O Hf O Hf O O O O Ge O Ra O Ge O O Ge O Ra Ge O O Ra Ra O O O O", "tags": "11111101011001100110110011000111111010000000110010101101010001010100000021221212222211112112111112211221111222121222221121212211222221111121221111111111111111111111", "positions_angstrom": [[7.508, 6.595, 16.077], [5.113, 7.024, 13.201], [7.631, 8.041, 12.883], [1.117, 0.424, 10.309], [9.667, 5.281, 11.475], [0.474, 4.06, 13.45], [4.453, 9.65, 7.039], [1.979, 10.289, 13.294], [8.537, 1.467, 6.591], [8.511, 3.008, 13.061], [3.668, 6.434, 12.568], [7.376, 3.233, 5.278], [0.946, 4.693, 7.28], [1.59, 1.382, 13.255], [5.954, 0.283, 10.96], [6.876, 3.673, 9.201], [5.668, 2.308, 6.803], [6.216, 0.606, 12.561], [1.117, 2.041, 10.48], [7.638, 4.477, 6.319], [7.469, 4.782, 10.252], [6.997, 2.134, 9.651], [7.037, 1.801, 6.063], [3.736, 7.984, 9.098], [8.808, 1.523, 13.783], [10.242, 10.221, 9.799], [4.227, 7.091, 6.692], [0.634, 2.072, 6.871], [2.06, 8.692, 7.173], [0.059, 8.398, 12.806], [2.359, 2.386, 14.319], [4.057, 6.137, 10.988], [9.194, 9.902, 10.979], [10.139, 2.593, 10.913], [1.673, 4.798, 15.426], [10.15, 5.696, 7.303], [0.101, 4.748, 14.906], [1.544, 3.213, 7.609], [5.978, 0.838, 9.45], [6.539, 0.26, 5.686], [0.088, 8.867, 9.005], [5.784, 6.479, 8.668], [7.687, 3.846, 7.817], [4.573, 2.698, 7.929], [6.043, 8.204, 12.48], [4.852, 7.106, 9.892], [0.469, 8.68, 7.423], [9.09, 5.178, 6.178], [5.782, 8.012, 10.885], [5.279, 3.87, 8.843], [7.838, 0.477, 13.0], [10.352, 9.984, 6.647], [1.977, 2.154, 11.861], [1.543, 8.658, 13.512], [9.738, 0.863, 8.778], [2.843, 3.95, 14.614], [5.798, 6.813, 7.061], [8.788, 5.79, 10.216], [4.536, 1.378, 8.884], [9.944, 0.983, 7.177], [3.575, 8.362, 7.509], [5.616, 9.634, 13.141], [6.461, 5.6, 6.232], [3.358, 5.014, 13.37], [6.073, 9.755, 6.902], [1.623, 8.381, 15.076], [9.519, 5.755, 8.796], [6.605, 8.215, 6.75], [3.15, 3.108, 7.268], [6.627, 10.364, 8.318], [1.504, 2.949, 9.196], [10.481, 7.232, 6.906], [4.652, 1.333, 22.905], [10.304, 2.911, 20.389], [1.15, 8.054, 24.295], [1.147, 9.308, 22.711], [1.15, 5.465, 19.016], [6.399, 5.47, 23.194], [6.458, 4.804, 20.944], [1.152, 6.582, 22.907], [6.398, 4.095, 24.665], [8.146, 9.31, 22.712], [9.899, 5.471, 23.194], [4.652, 2.802, 24.296], [4.678, 10.256, 19.065], [1.13, 9.245, 20.462], [10.09, 6.765, 19.108], [6.388, 10.352, 21.124], [8.149, 6.585, 22.904], [8.052, 7.031, 19.038], [2.934, 0.022, 21.087], [1.153, 4.057, 22.715], [4.901, 4.753, 18.547], [5.063, 2.358, 19.621], [3.149, 1.221, 19.36], [1.264, 4.328, 20.592], [6.714, 5.988, 17.847], [2.901, 1.655, 24.722], [2.899, 4.096, 24.673], [8.242, 4.345, 18.571], [7.876, 8.676, 20.56], [9.895, 1.656, 24.722], [2.901, 6.906, 24.722], [7.715, 9.806, 18.901], [2.722, 2.972, 20.222], [4.575, 4.158, 20.527], [9.849, 0.092, 20.962], [6.399, 9.346, 24.67], [8.15, 1.338, 22.896], [4.65, 6.585, 22.903], [2.82, 8.09, 20.251], [9.897, 0.22, 23.195], [6.54, 0.857, 19.385], [6.398, 6.904, 24.721], [9.899, 6.906, 24.72], [4.656, 9.309, 22.71], [4.647, 4.058, 22.714], [2.899, 0.22, 23.194], [3.021, 5.33, 21.096], [9.456, 1.572, 18.031], [1.149, 1.333, 22.912], [4.546, 8.958, 20.659], [4.651, 8.054, 24.294], [6.636, 4.124, 16.546], [2.9, 9.347, 24.663], [8.15, 2.804, 24.291], [8.312, 2.93, 16.985], [6.524, 1.714, 17.451], [8.15, 4.062, 22.709], [6.404, 1.653, 24.719], [8.149, 8.055, 24.296], [9.898, 4.098, 24.666], [6.402, 0.218, 23.194], [5.386, 7.358, 17.577], [4.121, 3.875, 15.601], [4.965, 3.084, 17.35], [8.31, 3.98, 20.544], [1.153, 0.576, 19.242], [1.15, 2.806, 24.299], [8.408, 1.574, 15.337], [2.9, 5.468, 23.199], [9.894, 9.347, 24.667], [9.844, 5.329, 20.973], [6.124, 7.771, 20.711], [8.603, 7.342, 10.57], [9.07, 8.408, 11.892], [5.624, 1.92, 13.173], [0.45, 10.326, 16.542], [9.824, 6.117, 14.496], [9.852, 3.728, 12.178], [7.994, 2.019, 20.158], [9.025, 8.846, 15.677], [9.171, 7.134, 15.808], [3.432, 1.802, 17.478], [6.327, 4.381, 13.862], [9.906, 1.351, 19.726], [0.733, 8.421, 18.632], [10.176, 6.569, 17.094], [2.758, 6.887, 17.377], [6.537, 9.402, 16.253], [10.448, 1.299, 13.597], [2.566, 7.607, 12.708], [9.691, 3.865, 15.881], [9.886, 8.045, 20.728]]}, "structure_after_r2SCAN": {"cell_angstrom": [10.5, 10.5, 30.0], "elements": "O O O O O O O O O O Si O O Si O Si O Si Si Si O O Si O Si Si O O O O O O O O O Si Si Si Si O O O O Si Si Si Si O O O O O O Si O Si Si Si O Si Si O O O Si O O O O O O O O O Hf O O Hf O O O O Hf Hf O Hf Hf O O O O O O O Hf Hf Hf O O O Hf O O O O Hf O O O O O Hf Hf O O O O Hf O O O Hf Hf O O Hf Hf O O O Hf O Hf O O Hf Hf O Hf O Hf O O O O Ge O Ra O Ge O O Ge O Ra Ge O O Ra Ra O O O O", "tags": "11111101011001100110110011000111111010000000110010101101010001010100000021221212222211112112111112211221111222121222221121212211222221111121221111111111111111111111", "positions_angstrom": [[7.522, 6.611, 15.888], [5.096, 6.997, 13.147], [7.611, 8.029, 12.839], [1.108, 0.411, 10.292], [9.682, 5.267, 11.435], [0.507, 4.031, 13.376], [4.453, 9.65, 7.039], [1.977, 10.274, 13.226], [8.537, 1.467, 6.591], [8.499, 3.002, 12.998], [3.654, 6.41, 12.5], [7.376, 3.233, 5.278], [0.946, 4.693, 7.28], [1.591, 1.363, 13.194], [5.942, 0.253, 10.934], [6.876, 3.673, 9.201], [5.668, 2.308, 6.803], [6.202, 0.586, 12.533], [1.111, 2.028, 10.465], [7.638, 4.477, 6.319], [7.462, 4.784, 10.239], [6.996, 2.134, 9.643], [7.037, 1.801, 6.063], [3.736, 7.984, 9.098], [8.804, 1.511, 13.695], [10.23, 10.216, 9.8], [4.227, 7.091, 6.692], [0.634, 2.072, 6.871], [2.06, 8.692, 7.173], [0.086, 8.39, 12.673], [2.352, 2.364, 14.259], [4.065, 6.101, 10.928], [9.152, 9.894, 10.941], [10.133, 2.584, 10.868], [1.685, 4.792, 15.344], [10.15, 5.696, 7.303], [0.115, 4.761, 14.817], [1.544, 3.213, 7.609], [5.978, 0.838, 9.45], [6.539, 0.26, 5.686], [0.088, 8.867, 9.005], [5.784, 6.479, 8.668], [7.687, 3.846, 7.817], [4.573, 2.698, 7.929], [6.022, 8.195, 12.461], [4.85, 7.103, 9.885], [0.469, 8.68, 7.423], [9.09, 5.178, 6.178], [5.771, 8.019, 10.863], [5.279, 3.87, 8.843], [7.829, 0.471, 12.912], [10.352, 9.984, 6.647], [1.999, 2.144, 11.81], [1.555, 8.636, 13.417], [9.738, 0.863, 8.778], [2.831, 3.935, 14.523], [5.798, 6.813, 7.061], [8.782, 5.789, 10.212], [4.536, 1.378, 8.884], [9.944, 0.983, 7.177], [3.575, 8.362, 7.509], [5.604, 9.62, 13.124], [6.461, 5.6, 6.232], [3.335, 4.986, 13.264], [6.073, 9.755, 6.902], [1.658, 8.33, 14.961], [9.519, 5.755, 8.796], [6.605, 8.215, 6.75], [3.15, 3.108, 7.268], [6.627, 10.364, 8.318], [1.504, 2.949, 9.196], [10.481, 7.232, 6.906], [4.659, 1.282, 22.716], [10.313, 2.884, 20.221], [1.157, 8.003, 24.106], [1.154, 9.257, 22.523], [1.133, 5.423, 18.823], [6.406, 5.419, 23.006], [6.465, 4.78, 20.779], [1.159, 6.532, 22.718], [6.405, 4.044, 24.476], [8.153, 9.259, 22.523], [9.907, 5.42, 23.006], [4.659, 2.752, 24.108], [4.694, 10.249, 18.878], [1.135, 9.198, 20.256], [10.091, 6.733, 18.899], [6.396, 10.316, 20.942], [8.156, 6.534, 22.716], [8.054, 7.017, 18.853], [2.954, -0.006, 20.9], [1.16, 4.006, 22.526], [4.901, 4.744, 18.376], [5.066, 2.337, 19.459], [3.162, 1.208, 19.19], [1.271, 4.31, 20.402], [6.712, 5.995, 17.649], [2.909, 1.604, 24.533], [2.906, 4.045, 24.484], [8.265, 4.335, 18.408], [7.886, 8.639, 20.363], [9.902, 1.605, 24.533], [2.909, 6.855, 24.534], [7.731, 9.791, 18.726], [2.725, 2.964, 20.025], [4.582, 4.144, 20.34], [9.848, 0.054, 20.778], [6.406, 9.295, 24.481], [8.157, 1.287, 22.707], [4.657, 6.534, 22.714], [2.83, 8.062, 20.077], [9.904, 0.169, 23.007], [6.548, 0.828, 19.216], [6.406, 6.853, 24.533], [9.907, 6.855, 24.532], [4.663, 9.258, 22.521], [4.654, 4.007, 22.525], [2.906, 0.169, 23.006], [3.023, 5.295, 20.922], [9.47, 1.567, 17.875], [1.156, 1.282, 22.723], [4.551, 8.934, 20.46], [4.658, 8.003, 24.106], [6.646, 4.099, 16.398], [2.907, 9.296, 24.475], [8.157, 2.753, 24.102], [8.314, 2.906, 16.852], [6.524, 1.691, 17.294], [8.157, 4.011, 22.52], [6.411, 1.602, 24.53], [8.156, 8.004, 24.107], [9.905, 4.047, 24.477], [6.409, 0.167, 23.005], [5.394, 7.344, 17.386], [4.133, 3.872, 15.467], [4.972, 3.067, 17.198], [8.319, 3.951, 20.368], [1.164, 0.561, 19.072], [1.157, 2.755, 24.11], [8.428, 1.523, 15.244], [2.908, 5.417, 23.01], [9.902, 9.296, 24.478], [9.849, 5.293, 20.8], [6.124, 7.747, 20.514], [8.572, 7.336, 10.546], [9.05, 8.403, 11.866], [5.612, 1.909, 13.118], [0.511, 10.359, 16.373], [9.85, 6.108, 14.324], [9.855, 3.713, 12.143], [7.996, 1.995, 19.994], [9.086, 8.85, 15.428], [9.184, 7.151, 15.618], [3.416, 1.812, 17.317], [6.311, 4.414, 13.798], [9.929, 1.323, 19.556], [0.738, 8.395, 18.44], [10.169, 6.53, 16.898], [2.746, 6.841, 17.187], [6.578, 9.427, 16.093], [10.442, 1.283, 13.486], [2.572, 7.6, 12.582], [9.687, 3.86, 15.751], [9.902, 8.008, 20.536]]}, "run_times": ["melt and quench of 2 cells with the learned potential PET-MAD, 64 runs (164 atoms): 2,034 to 4,594 s each on 4 vCPUs (AMD EPYC, Intel Xeon).", "r²SCAN relaxation, 128 runs (164 atoms): 271 to 3,019 s each on 16 vCPUs (AMD EPYC, Intel Xeon).", "HSE06 single point, 4 runs (164 atoms): 438 to 837 s each on 16 vCPUs (AMD EPYC, Intel Xeon)."]}